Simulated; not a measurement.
{"material": "amorphous SiO₂/largely crystalline HfO₂ with an oxide layer of 75% Li and 25% Pr", "family": "dipole layers between amorphous silica and largely crystalline hafnia", "design": {"dopant": "Pr", "codopant": "Li", "share": 75}, "added_cations_1e14_per_cm2": {"Li": 5.44, "Pr": 1.81}, "method": "Learned potentials made this structure. NEP89 quenched the two films, and PET-MAD relaxed them, and then, with every mass set to 25 u, melted the middle of the stack at 5000 K, held it at 3200 K for 4.5 ps, cooled it to 1400 K in 9 ps and then to 100 K, and relaxed it. r²SCAN in our DFT code at 500 eV (PAW, Γ point, dipole correction) then relaxed it for up to 12 steps, towards 0.12 eV/Å. Atoms tagged 0 stayed where the potentials put them, and those tagged 2 moved as one body. The undoped stacks' and crystalline oxides' values were calculated beforehand in our DFT code, with the same PAW files. A threshold shift is the vacuum step of a blank, which is the same stack with a layer of HfO₂, less this stack's. The learned potential is poor for open 4f shells, so it melted La in place of Pr, and only the DFT relaxation tells the two apart. There Pr is trivalent, with its 4f electrons held in the core, so their levels are left out of the gap.", "check_against_measurements": "This method missed its check: for six elements, differences between mean shifts were 0.32 V off, where 0.25 was allowed and predicting no change gives 0.44. That supports a large change's direction, and not its size. The other quantities are unchecked. No measured shift was compared for Li. No measured shift was compared for Pr.", "limits": "There is no silicon channel, gate metal or fixed charge, and the layer was put at the interface by hand. The potentials have no explicit long-range electrostatics. PET-MAD's energies favour large dipoles more than r²SCAN's do, so it probably exaggerates differences between layers. The slab's free faces can set its gap. The melt's height is fixed by an assumed volume for each oxide, which the added thickness mostly repeats.", "note": "This is one small glass. Its step scatters from glass to glass by 0.6 to 1.2 V, depending on the layer, so only the mean of many is a prediction. A state's shares are as our DFT code divides it among the atoms, and another division would give other shares.", "caution": "Some of these results are doubtful; see the notes after them.", "zero_of_the_shifts": "The blank only adds HfO₂ to HfO₂, which should shift nothing, yet its vacuum step lies 0.26 ± 0.05 V from that of the stack with no layer, for an unknown cause. So the zero of these shifts is unsure by about that much, and those from the blank were mostly more negative than the measured ones.", "threshold_shift_of_all_cells_V": {"mean": -0.906, "standard_error": 0.068, "cells": 128, "mean_from_the_stack_with_no_layer": -0.641}, "r2SCAN": {"vacuum_step_hafnia_less_silica_eV": -1.273, "slab_gap_eV": 3.986, "highest_filled_state_shares": {"O": 0.93, "Si": 0.01, "Hf": 0.05, "Li": 0.02, "Pr": 0.0}, "lowest_empty_state_shares": {"O": 0.4, "Si": 0.0, "Hf": 0.59, "Li": 0.01, "Pr": 0.0}, "threshold_shift_V": -0.078, "largest_force_left_eV_per_angstrom": 0.111, "dopants": {"Li": {"effective_coordination_number": 3.45, "oxygen_bond_angstrom": 1.986, "share_of_its_oxygens_on_Si": 0.39, "share_of_its_oxygens_on_Hf": 0.67}, "Pr": {"effective_coordination_number": 6.06, "oxygen_bond_angstrom": 2.472, "share_of_its_oxygens_on_Si": 0.64, "share_of_its_oxygens_on_Hf": 0.64}}, "Si_O_Si_bridges": 41, "oxygens_on_one_Si": 14, "O_O_bonds": 0}, "structure_from_the_learned_potentials": {"cell_angstrom": [10.5, 10.5, 28.0], "elements": "O O O O Si O O Si O Si O Si O O O O O Si Si O O Si Si Si O Si O O O Si O O O Si Si O O O Si O Si O O Si O Si O O Si O O O O O Si O O O O O O Si O Si Si O O O Si O O Si O O Hf O O O O O Hf O Hf Hf O O O Hf Hf O Hf Hf O O Hf Hf O O O O O O O O O Hf O O Hf Hf O O O O O O O Hf O O O Hf Hf Hf O Hf Hf O O O Hf O O O Hf O O O Hf O Hf O Hf O O Li O Pr Li O Li O Li Li Li O Pr O", "tags": "11101010110011101010101001111111010100000111000000000001100111001111000111221212221211212222211111112212122121221211212111211122221221122111212211111111111111", "positions_angstrom": [[1.099, 8.747, 12.417], [7.404, 8.126, 9.771], [9.913, 2.385, 12.209], [5.884, 2.443, 5.652], [0.949, 2.239, 11.652], [0.564, 1.267, 5.566], [7.519, 1.247, 12.514], [8.22, 1.629, 8.452], [8.943, 6.101, 9.522], [4.192, 5.149, 10.613], [4.979, 0.571, 7.417], [3.121, 4.092, 7.834], [4.072, 5.872, 17.969], [0.769, 9.538, 9.891], [1.489, 0.696, 12.002], [8.508, 2.124, 5.412], [9.317, 7.87, 11.367], [9.2, 8.319, 6.029], [1.479, 8.233, 9.195], [8.0, 7.351, 5.423], [5.657, 1.066, 9.93], [5.835, 0.018, 8.67], [7.687, 7.88, 11.345], [1.862, 1.843, 8.929], [3.276, 1.653, 5.783], [4.408, 7.744, 9.217], [6.99, 9.082, 12.19], [3.239, 4.899, 9.274], [10.084, 5.502, 11.972], [1.91, 8.743, 13.848], [8.449, 1.851, 10.035], [0.832, 6.913, 9.891], [7.012, 6.582, 7.7], [10.006, 6.496, 10.729], [3.934, 6.487, 6.321], [2.992, 8.278, 9.762], [9.583, 1.3, 7.648], [5.411, 6.386, 5.627], [4.66, 1.943, 6.601], [0.157, 7.94, 5.38], [6.974, 6.236, 6.098], [4.641, 1.563, 12.178], [3.204, 1.823, 9.845], [8.778, 1.4, 11.564], [1.915, 0.639, 7.837], [9.534, 1.0, 6.045], [1.792, 3.168, 7.966], [2.84, 7.321, 5.462], [8.152, 7.243, 8.66], [7.395, 0.229, 8.264], [2.162, 9.77, 5.576], [4.149, 7.168, 7.763], [7.429, 4.682, 5.78], [3.195, 5.057, 6.546], [1.643, 8.293, 5.959], [3.718, 5.547, 12.116], [5.002, 6.561, 10.17], [9.048, 9.944, 5.778], [7.467, 2.858, 7.694], [7.221, 6.566, 12.181], [5.01, 3.694, 10.672], [3.922, 7.061, 16.808], [4.41, 3.12, 7.691], [1.981, 0.748, 6.192], [4.574, 2.097, 10.675], [0.701, 2.052, 10.028], [5.298, 9.084, 9.088], [1.913, 3.304, 12.277], [7.337, 3.072, 6.086], [9.196, 7.953, 7.632], [1.437, 8.235, 7.556], [0.583, 9.915, 11.458], [8.756, 3.196, 16.17], [10.092, 5.976, 17.265], [2.197, 0.545, 22.192], [0.444, 6.944, 22.617], [7.243, 6.291, 15.031], [2.2, 9.792, 20.608], [0.805, 10.437, 17.603], [5.698, 9.799, 20.605], [9.196, 0.547, 22.19], [5.697, 7.272, 20.806], [9.358, 9.605, 18.44], [5.697, 0.549, 22.189], [7.109, 6.044, 17.97], [0.428, 8.452, 19.051], [5.697, 2.022, 20.799], [8.563, 5.576, 13.527], [7.448, 8.386, 21.088], [7.448, 4.504, 22.562], [5.697, 5.799, 22.193], [0.449, 3.132, 21.09], [3.948, 4.503, 22.565], [9.157, 8.441, 16.77], [7.288, 7.492, 16.561], [8.281, 9.5, 13.832], [5.282, 8.074, 16.983], [2.027, 4.682, 16.496], [3.964, 8.389, 19.111], [6.828, 8.927, 14.969], [0.447, 4.502, 22.562], [9.198, 7.267, 20.796], [9.343, 7.848, 14.242], [7.45, 6.946, 22.616], [7.442, 8.822, 18.801], [7.448, 3.136, 21.088], [2.197, 7.265, 20.802], [6.231, 0.703, 17.528], [3.946, 8.384, 21.092], [5.793, 4.635, 18.414], [7.448, 9.754, 22.564], [0.446, 9.751, 22.559], [2.481, 7.841, 17.01], [2.197, 2.015, 20.801], [7.384, 3.319, 18.999], [1.657, 7.219, 14.392], [3.945, 6.945, 22.62], [7.489, 2.237, 17.35], [9.198, 2.018, 20.801], [3.717, 0.195, 18.072], [0.817, 2.462, 15.517], [0.106, 0.716, 15.899], [3.947, 3.135, 21.09], [5.464, 9.651, 18.449], [1.091, 9.691, 14.914], [2.273, 9.36, 18.44], [2.197, 5.795, 22.194], [5.697, 4.55, 20.607], [3.946, 1.695, 22.616], [3.948, 9.753, 22.566], [0.006, 4.061, 16.605], [7.446, 1.696, 22.614], [9.195, 9.795, 20.605], [4.115, 6.427, 15.329], [2.431, 4.548, 18.433], [9.198, 4.544, 20.604], [0.447, 1.693, 22.62], [9.034, 0.835, 17.508], [0.087, 7.212, 15.744], [9.526, 10.404, 11.697], [9.197, 5.798, 22.188], [5.828, 3.368, 16.936], [0.448, 8.381, 21.088], [2.199, 4.544, 20.609], [8.999, 0.57, 14.736], [6.378, 2.804, 12.787], [3.926, 3.361, 18.907], [5.28, 7.406, 13.629], [8.996, 5.694, 18.907], [0.648, 3.611, 18.567], [3.325, 0.447, 12.836], [10.301, 5.328, 14.808], [4.54, 1.862, 17.646], [8.658, 2.497, 14.193], [6.096, 0.32, 11.807], [7.725, 3.925, 13.427], [2.143, 4.914, 13.857], [3.459, 9.1, 13.588]]}, "structure_after_r2SCAN": {"cell_angstrom": [10.5, 10.5, 28.0], "elements": "O O O O Si O O Si O Si O Si O O O O O Si Si O O Si Si Si O Si O O O Si O O O Si Si O O O Si O Si O O Si O Si O O Si O O O O O Si O O O O O O Si O Si Si O O O Si O O Si O O Hf O O O O O Hf O Hf Hf O O O Hf Hf O Hf Hf O O Hf Hf O O O O O O O O O Hf O O Hf Hf O O O O O O O Hf O O O Hf Hf Hf O Hf Hf O O O Hf O O O Hf O O O Hf O Hf O Hf O O Li O Pr Li O Li O Li Li Li O Pr O", "tags": "11101010110011101010101001111111010100000111000000000001100111001111000111221212221211212222211111112212122121221211212111211122221221122111212211111111111111", "positions_angstrom": [[1.056, 8.708, 12.3], [7.395, 8.16, 9.72], [9.89, 2.326, 12.197], [5.884, 2.443, 5.652], [0.924, 2.211, 11.627], [0.564, 1.267, 5.566], [7.48, 1.18, 12.457], [8.22, 1.629, 8.452], [8.912, 6.074, 9.488], [4.225, 5.137, 10.59], [4.979, 0.571, 7.417], [3.121, 4.092, 7.834], [3.972, 5.707, 17.711], [0.75, 9.534, 9.82], [1.454, 0.661, 11.965], [8.508, 2.124, 5.412], [9.268, 7.816, 11.333], [9.2, 8.319, 6.029], [1.472, 8.214, 9.183], [8.0, 7.351, 5.423], [5.651, 1.058, 9.929], [5.835, 0.018, 8.67], [7.638, 7.825, 11.275], [1.862, 1.843, 8.929], [3.276, 1.653, 5.783], [4.399, 7.743, 9.213], [6.913, 9.004, 12.122], [3.248, 4.898, 9.274], [10.053, 5.419, 11.874], [1.889, 8.644, 13.708], [8.43, 1.886, 10.022], [0.807, 6.895, 9.853], [7.012, 6.582, 7.7], [9.983, 6.46, 10.681], [3.934, 6.487, 6.321], [2.978, 8.242, 9.78], [9.583, 1.3, 7.648], [5.411, 6.386, 5.627], [4.66, 1.943, 6.601], [0.157, 7.94, 5.38], [6.974, 6.236, 6.098], [4.622, 1.544, 12.167], [3.199, 1.813, 9.84], [8.746, 1.365, 11.524], [1.915, 0.639, 7.837], [9.534, 1.0, 6.045], [1.792, 3.168, 7.966], [2.84, 7.321, 5.462], [8.152, 7.243, 8.66], [7.395, 0.229, 8.264], [2.162, 9.77, 5.576], [4.149, 7.168, 7.763], [7.429, 4.682, 5.78], [3.195, 5.057, 6.546], [1.643, 8.293, 5.959], [3.791, 5.541, 12.105], [5.018, 6.561, 10.152], [9.048, 9.944, 5.778], [7.467, 2.858, 7.694], [7.16, 6.484, 12.045], [5.021, 3.675, 10.651], [3.802, 6.877, 16.543], [4.41, 3.12, 7.691], [1.981, 0.748, 6.192], [4.565, 2.085, 10.663], [0.682, 2.035, 10.004], [5.269, 9.096, 9.097], [1.923, 3.262, 12.202], [7.337, 3.072, 6.086], [9.196, 7.953, 7.632], [1.437, 8.235, 7.556], [0.547, 9.904, 11.381], [8.676, 3.06, 15.884], [10.038, 5.83, 17.107], [2.079, 0.36, 21.868], [0.326, 6.758, 22.292], [7.12, 6.192, 14.825], [2.082, 9.607, 20.284], [0.675, 10.391, 17.482], [5.58, 9.614, 20.28], [9.078, 0.361, 21.866], [5.579, 7.087, 20.481], [9.256, 9.488, 18.164], [5.579, 0.364, 21.865], [7.005, 5.881, 17.731], [0.32, 8.278, 18.731], [5.579, 1.837, 20.475], [8.513, 5.482, 13.376], [7.33, 8.201, 20.764], [7.33, 4.318, 22.237], [5.578, 5.613, 21.869], [0.33, 2.946, 20.766], [3.83, 4.318, 22.241], [9.098, 8.284, 16.554], [7.21, 7.378, 16.369], [8.256, 9.378, 13.716], [5.147, 7.896, 16.668], [1.919, 4.594, 16.243], [3.841, 8.229, 18.788], [6.796, 8.853, 14.857], [0.329, 4.316, 22.237], [9.08, 7.082, 20.471], [9.297, 7.721, 14.107], [7.332, 6.761, 22.291], [7.309, 8.658, 18.463], [7.33, 2.95, 20.763], [2.079, 7.079, 20.478], [6.096, 0.556, 17.216], [3.828, 8.199, 20.768], [5.691, 4.455, 18.096], [7.329, 9.568, 22.239], [0.328, 9.566, 22.235], [2.34, 7.641, 16.734], [2.079, 1.829, 20.476], [7.25, 3.115, 18.67], [1.581, 7.121, 14.189], [3.827, 6.759, 22.296], [7.36, 2.078, 17.004], [9.08, 1.832, 20.476], [3.589, 0.021, 17.721], [0.809, 2.358, 15.338], [0.086, 0.627, 15.718], [3.828, 2.95, 20.766], [5.331, 9.498, 18.123], [1.121, 9.596, 14.808], [2.149, 9.202, 18.141], [2.078, 5.61, 21.87], [5.578, 4.365, 20.282], [3.828, 1.509, 22.292], [3.83, 9.568, 22.241], [-0.11, 3.93, 16.368], [7.328, 1.511, 22.29], [9.076, 9.61, 20.281], [3.981, 6.207, 15.079], [2.334, 4.374, 18.162], [9.08, 4.359, 20.28], [0.329, 1.508, 22.295], [8.899, 0.692, 17.213], [0.063, 7.076, 15.613], [9.485, 10.367, 11.585], [9.079, 5.612, 21.863], [5.725, 3.239, 16.574], [0.33, 8.196, 20.763], [2.081, 4.358, 20.285], [9.027, 0.458, 14.529], [6.31, 2.725, 12.722], [3.825, 3.173, 18.584], [5.239, 7.281, 13.455], [8.883, 5.593, 18.663], [0.562, 3.416, 18.298], [3.302, 0.389, 12.791], [10.24, 5.221, 14.643], [4.415, 1.687, 17.268], [8.642, 2.399, 13.979], [6.046, 0.25, 11.781], [7.685, 3.835, 13.247], [2.164, 4.861, 13.812], [3.444, 8.98, 13.448]]}, "notes_on_the_results": {"known_limit": "Where our DFT code holds a lanthanide's 4f shell in the core, it uses pslibrary's PAW files with an added f projector. That projector was set by agreement with VASP, so a repeat in VASP isn't wholly independent. "}, "run_times": ["melt and quench of 2 cells with the learned potential PET-MAD, 64 runs (158 atoms): 2,025 to 6,160 s each on 4 vCPUs (AMD EPYC, Intel Xeon).", "r²SCAN relaxation in our DFT code, 128 runs (158 atoms): 114 to 981 s each on 16 vCPUs (AMD EPYC, Intel Xeon).", "HSE06 single point in our DFT code, 4 runs (158 atoms): 711 to 928 s each on 16 vCPUs (Intel Xeon)."]}